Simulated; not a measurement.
{"formula": "BaCuSeF", "space_group": "P4/nmm", "property": "orbital make-up of the electronic states", "method": {"name": "r²SCAN, with Löwdin's projections of the states", "program": "our DFT code", "known_error": "In our tests on 61 crystals, our DFT code and VASP agreed within 0.05 eV on a centre and 1 point on a share nine times in ten, but another choice of orbitals often changes a share by 10 to 60% of itself, and typically moves a centre by 0.1 eV, or by 0.3 for an early metal's d and 0.7 for a metal's p."}, "notes": ["Our DFT code projects the states on free atoms' orbitals, made orthogonal by Löwdin's method, and our own script averages over energy, so counts and shares are approximate.", "A shell's centre is the mean energy of the middle 80% of its filled states, over all its element's atoms, and its marks are the means around their 10% and 90% points. Its count includes its share of the bonds, so a formally empty shell has one too.", "What a shell has below the lowest energy that is counted, as in the 2s bands of N, O and F, is left out, so its count can be short.", "Energies are from the valence-band top, and states are counted down to −12 eV, or −17 for Ba 5p. A shell may have gaps between its marks, so its centre is a mean and needn't be a level. Weight in a distant band can pull a mark far out, and the centre too.", "The shares of the highest filled and the lowest empty state are means over any states that are degenerate with them. Those within 0.3 eV can differ, since a flatter band nearby can outweigh that state.", "The empty d shell of Ba is projected on for the shares, and not for the counts.", "The d shell of Ba is wide enough to take in part of the neighbours' states, so its weight in the filled states can be too high.", "These states are calculated without spin–orbit coupling, which would split Ba 5p and Se 4p.", "The remaining notes are on the crystal's structure and ground state.", "r²SCAN puts Cu's and Ag's filled d levels too high, so such a compound's gap is typically 0.6 to 1.1 eV too narrow, and can close."], "caution": "Some of these results are doubtful; see the notes after them.", "structure": {"origin_choice": 2, "cell": {"a": 4.221, "c": 9.174}, "sites": [["Ba", "2c", 0.25, 0.25, 0.3289], ["Cu", "2a", 0.75, 0.25, 0], ["Se", "2c", 0.25, 0.25, 0.8484], ["F", "2b", 0.75, 0.25, 0.5]], "relaxed_in": "r²SCAN", "starting_structure": "a calculated one from the Materials Project"}, "values": {"filled_shells": {"Ba 5p": {"electrons_per_atom": 6.0, "centre_eV": -13.08, "lower_mark_eV": -13.7, "upper_mark_eV": -11.9}, "Cu 3d": {"electrons_per_atom": 9.8, "centre_eV": -1.91, "lower_mark_eV": -3.5, "upper_mark_eV": -0.8}, "Se 4p": {"electrons_per_atom": 5.1, "centre_eV": -3.37, "lower_mark_eV": -5.1, "upper_mark_eV": -0.6}, "F 2p": {"electrons_per_atom": 5.7, "centre_eV": -5.67, "lower_mark_eV": -6.0, "upper_mark_eV": -5.2}}, "shares_within_0.3_eV_of_the_valence_band_top_percent": {"Cu 3d": 48, "Se 4p": 45, "Ba 5d": 4, "the rest": 2}, "shares_within_0.3_eV_of_the_conduction_band_bottom_percent": {"Ba 5d": 48, "Cu 3d": 6, "Se 4p": 2, "the rest": 44}, "shares_of_the_highest_filled_state_percent": {"Se 4p": 51, "Cu 3d": 46, "Ba 5d": 2, "the rest": 1}, "shares_of_the_lowest_empty_state_percent": {"Ba 5d": 48, "Cu 3d": 7, "the rest": 45}}, "ground_state": {"method": "r²SCAN", "program": "our DFT code", "energy_above_hull_meV_per_atom": 0, "magnetic_order": "none"}, "notes_on_the_results": {"notes": ["The highest energy at which Ba 5p holds most of the states is −12.51 eV, and the next band begins 6.30 eV above that.", "The rest of the states lies in shells that aren't named, such as most elements' outer s, or in no orbital, as between the atoms. At the conduction-band bottom it is so large that the named shells are a poor description. Most metals' empty p shells aren't projected on, so their neighbours' counts and shares take in part of that weight."]}, "run_times": {"this_property": ["Our DFT code, r²SCAN single point with density of states, 2 runs (8 atoms, 108 k-points, 1,014-point k-mesh for the density of states): 10 to 13 s each on 16 vCPUs (AMD EPYC).", "Of these, the runs added for the analysis of the shells used 3.5 vCPU-minutes.", "Of these, the runs added for the analysis of the band edges used 2.7 vCPU-minutes."]}}